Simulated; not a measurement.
{"material": "amorphous Ga₀.₈Si₀.₂O₁.₁₆N₀.₂₉ on GaAs", "family": "amorphous insulators on silicon, germanium and other cubic channels", "design": {"channel": "GaAs", "host": "Ga", "guest": "Si", "share": 0.2, "nitrogen": 0.2}, "what": "one periodic stack of amorphous Ga₀.₈Si₀.₂O₁.₁₆N₀.₂₉ and GaAs(001), with two interfaces", "formula": "Ga100As40N22O83Si13", "method": "A stack is periodic, with two abrupt interfaces on GaAs(001), and has no native oxide, interlayer, hydrogen or fixed charge. Both of the channel's faces end in Ga. The insulator has just enough extra anions to take the electrons of the faces' cut bonds. The insulator was melted and quenched between the faces by the learned potential PET-MAD, with every mass set to 25 u, under restraints that keep the channel whole, its back bonds free of anions, the anions apart and the film unpolarised. Then r²SCAN relaxed it for up to about eight steps at one k-point, with the channel's inner planes held, and lined up the two sides by the potentials at their atoms. The insulator's edges are medians over 6 cells of the glass alone, which PET-MAD quenched and r²SCAN relaxed. They are from PBE0 with 1/ε∞ of exact exchange, in one snapshot of PET-MAD's zero-point and 300 K vibrations. The channel's edges are HSE06's at r²SCAN's lattice, with the valence edge raised as spin–orbit coupling raises r²SCAN's. The code is our DFT code, but for the channel's lattice and spin–orbit shift and the glass's ε∞, which are VASP's.", "check_against_measurements": {"summary": "This method failed its check, against internal photoemission from one group on 12 channels and photoemission from seven groups on silicon. Between channels, a change in the insulator's conduction edge over the channel's valence edge was 0.68 eV off (root mean square), where 0.5 was allowed and predicting no change gives 0.70. A change of insulator was 0.69 eV off for electrons, against 0.64, and 0.87 for holes, against 0.92. Without silica, both were about twice as far off as predicting no change. Against internal photoemission, the conduction edges of insulators other than silica lay 0.5 eV too low on silicon, on average, and 0.5 eV too high on germanium. Barriers for holes were 0.7 eV too high on average, and Al₂O₃'s and HfO₂'s on silicon 0.9 to 2.3 eV too high. Nine of the alloy channels weren't compared, SiGe among them. The channel's gap, which the barrier for electrons subtracts, is unchecked, as are the density, the permittivity and the bonds.", "properties": {}}, "caveats": ["The potential feels no long-range field, and it sets where the ions near the interface end up, and so the interface's dipole. Melting eight pairs again in r²SCAN moved their mean barriers by up to 0.7 eV, and the standard errors leave that out.", "A stack has a gap if r²SCAN gives it over 0.3 eV at its one k-point. The others are averaged in, and the mean is unsound if they are the majority.", "By our own rule, a cell is partly crystallised if its cations' strongest Bragg peak is over half a perfect crystal's. Glassy ones have 0.15 to 0.4 of it, and some lie between.", "The hybrid's gaps of these glasses can miss those of real films by about 2 eV either way. Silica's is 9.9 eV against a measured 8.9 (Afanas'ev and Stesmans, 2000)."], "this_stack": {"electron_barrier_ev": 0.416, "hole_barrier_ev": 2.704, "r2scan_gap_at_one_k_point_ev": 1.421}, "mean_of_all_stacks": {"electron_barrier_ev": 0.278, "hole_barrier_ev": 2.839, "percent_with_a_gap": 100.0}, "partly_crystallised": false, "strongest_bragg_peak_of_the_cations": 0.19, "mean_atom_of_the_channel_faces": {"bonds_to_insulator_anions": 2.0, "bonds_to_insulator_cations": 0.25, "bonds_along_the_face": 0.0, "share_with_under_four_bonds": 0.0}, "largest_force_left_ev_angstrom": 0.091, "quench_ps": 14.1, "structure_from_learned_potential": {"lattice_angstrom": [[11.336, 0.0, 0.0], [0.0, 11.336, 0.0], [0.0, 0.0, 33.498]], "sites_fractional": [["Ga", 0.0017, 0.9984, 0.4233], ["Ga", 0.2665, 0.2819, 0.4171], ["Ga", 0.0211, 0.5213, 0.4218], ["Ga", 0.2442, 0.7454, 0.4215], ["Ga", 0.5389, 0.0195, 0.4243], ["Ga", 0.7289, 0.2411, 0.4408], ["Ga", 0.4993, 0.5222, 0.4223], ["Ga", 0.7899, 0.7879, 0.4219], ["As", 0.1265, 0.3862, 0.377], ["As", 0.3822, 0.1263, 0.3842], ["As", 0.1303, 0.8815, 0.3801], ["As", 0.3773, 0.6362, 0.3778], ["As", 0.6342, 0.3821, 0.3885], ["As", 0.873, 0.138, 0.3876], ["As", 0.6396, 0.8835, 0.3797], ["As", 0.8794, 0.6307, 0.382], ["Ga", 0.9977, 0.2493, 0.3401], ["Ga", 0.2551, 0.0057, 0.3391], ["Ga", 0.0047, 0.754, 0.3386], ["Ga", 0.256, 0.507, 0.3363], ["Ga", 0.5075, 0.2568, 0.342], ["Ga", 0.7605, 0.0127, 0.3392], ["Ga", 0.5076, 0.7576, 0.338], ["Ga", 0.7513, 0.501, 0.341], ["As", 0.125, 0.125, 0.2961], ["As", 0.375, 0.375, 0.2961], ["As", 0.125, 0.625, 0.2961], ["As", 0.375, 0.875, 0.2961], ["As", 0.625, 0.125, 0.2961], ["As", 0.875, 0.375, 0.2961], ["As", 0.625, 0.625, 0.2961], ["As", 0.875, 0.875, 0.2961], ["Ga", 0.0, 0.0, 0.2538], ["Ga", 0.25, 0.25, 0.2538], ["Ga", 0.0, 0.5, 0.2538], ["Ga", 0.25, 0.75, 0.2538], ["Ga", 0.5, 0.0, 0.2538], ["Ga", 0.75, 0.25, 0.2538], ["Ga", 0.5, 0.5, 0.2538], ["Ga", 0.75, 0.75, 0.2538], ["As", 0.125, 0.375, 0.2115], ["As", 0.375, 0.125, 0.2115], ["As", 0.125, 0.875, 0.2115], ["As", 0.375, 0.625, 0.2115], ["As", 0.625, 0.375, 0.2115], ["As", 0.875, 0.125, 0.2115], ["As", 0.625, 0.875, 0.2115], ["As", 0.875, 0.625, 0.2115], ["Ga", 0.0, 0.25, 0.1692], ["Ga", 0.25, 0.0, 0.1692], ["Ga", 0.0, 0.75, 0.1692], ["Ga", 0.25, 0.5, 0.1692], ["Ga", 0.5, 0.25, 0.1692], ["Ga", 0.75, 0.0, 0.1692], ["Ga", 0.5, 0.75, 0.1692], ["Ga", 0.75, 0.5, 0.1692], ["As", 0.125, 0.125, 0.1269], ["As", 0.375, 0.375, 0.1269], ["As", 0.125, 0.625, 0.1269], ["As", 0.375, 0.875, 0.1269], ["As", 0.625, 0.125, 0.1269], ["As", 0.875, 0.375, 0.1269], ["As", 0.625, 0.625, 0.1269], ["As", 0.875, 0.875, 0.1269], ["Ga", 0.9942, 0.0018, 0.0847], ["Ga", 0.2498, 0.2565, 0.0814], ["Ga", 0.006, 0.499, 0.0833], ["Ga", 0.2537, 0.7448, 0.087], ["Ga", 0.4979, 0.0036, 0.0843], ["Ga", 0.7548, 0.2424, 0.0842], ["Ga", 0.5042, 0.4935, 0.0837], ["Ga", 0.7577, 0.743, 0.0836], ["As", 0.1368, 0.3916, 0.0381], ["As", 0.3797, 0.1312, 0.0381], ["As", 0.1331, 0.8766, 0.0479], ["As", 0.3759, 0.6218, 0.0433], ["As", 0.6336, 0.3663, 0.0401], ["As", 0.8704, 0.1171, 0.0392], ["As", 0.622, 0.8675, 0.0456], ["As", 0.886, 0.6197, 0.0382], ["Ga", 0.0042, 0.2581, 0.0029], ["Ga", 0.277, 0.9716, 0.0041], ["Ga", 0.0435, 0.7378, 0.0031], ["Ga", 0.2523, 0.539, 0.9905], ["Ga", 0.5342, 0.2241, 0.9942], ["Ga", 0.7198, 0.996, 0.9992], ["Ga", 0.488, 0.7566, 0.0033], ["Ga", 0.7942, 0.4533, 0.9993], ["Ga", 0.8782, 0.9522, 0.6702], ["Si", 0.8863, 0.8919, 0.939], ["Ga", 0.2584, 0.8352, 0.6221], ["N", 0.1185, 0.0688, 0.8867], ["O", 0.5624, 0.8722, 0.907], ["N", 0.8702, 0.2185, 0.5675], ["N", 0.2222, 0.2798, 0.475], ["Ga", 0.2656, 0.0031, 0.8715], ["Ga", 0.4872, 0.7246, 0.5747], ["N", 0.781, 0.6378, 0.67], ["O", 0.4788, 0.9932, 0.6779], ["O", 0.3844, 0.4036, 0.4407], ["O", 0.7142, 0.487, 0.9503], ["Ga", 0.6189, 0.0161, 0.6449], ["Si", 0.794, 0.5157, 0.9084], ["N", 0.7367, 0.3975, 0.7229], ["Ga", 0.692, 0.2657, 0.6932], ["O", 0.9618, 0.9518, 0.5343], ["O", 0.1201, 0.1797, 0.9774], ["O", 0.9267, 0.1497, 0.7611], ["O", 0.7773, 0.3991, 0.8804], ["Si", 0.9614, 0.1804, 0.7158], ["O", 0.0099, 0.055, 0.6943], ["O", 0.3584, 0.1867, 0.6885], ["N", 0.3082, 0.8293, 0.885], ["O", 0.8498, 0.128, 0.8486], ["Ga", 0.4346, 0.5374, 0.711], ["O", 0.9089, 0.8805, 0.4475], ["O", 0.2774, 0.5812, 0.8765], ["Ga", 0.6777, 0.7599, 0.6957], ["O", 0.3476, 0.348, 0.8852], ["O", 0.0637, 0.535, 0.6642], ["O", 0.5859, 0.1904, 0.8666], ["O", 0.9537, 0.6393, 0.8401], ["N", 0.7061, 0.9292, 0.6863], ["Ga", 0.8587, 0.0511, 0.5613], ["O", 0.7786, 0.2927, 0.491], ["O", 0.4732, 0.3993, 0.734], ["Ga", 0.1674, 0.6683, 0.4931], ["O", 0.424, 0.5994, 0.55], ["O", 0.0148, 0.731, 0.5143], ["Ga", 0.3542, 0.0107, 0.7792], ["O", 0.1032, 0.7353, 0.8863], ["Ga", 0.0584, 0.3614, 0.661], ["O", 0.4371, 0.1547, 0.7809], ["N", 0.5411, 0.8312, 0.5331], ["Si", 0.3457, 0.0443, 0.6863], ["Ga", 0.7494, 0.3876, 0.7777], ["Si", 0.2945, 0.5462, 0.5528], ["O", 0.3917, 0.6429, 0.7517], ["Si", 0.3344, 0.3808, 0.4858], ["O", 0.7077, 0.2505, 0.8043], ["O", 0.2638, 0.9857, 0.5136], ["Ga", 0.9426, 0.6732, 0.6502], ["Si", 0.4934, 0.2302, 0.5436], ["N", 0.936, 0.5942, 0.7447], ["Ga", 0.2826, 0.3122, 0.6067], ["Ga", 0.8179, 0.5309, 0.7118], ["O", 0.6302, 0.6429, 0.5954], ["Si", 0.2267, 0.7114, 0.8617], ["O", 0.2453, 0.9667, 0.6584], ["O", 0.8881, 0.3416, 0.9797], ["Ga", 0.9789, 0.0305, 0.8626], ["N", 0.6626, 0.1845, 0.6414], ["O", 0.7314, 0.9992, 0.5327], ["O", 0.1288, 0.1338, 0.5462], ["O", 0.1896, 0.7022, 0.6402], ["Ga", 0.4889, 0.754, 0.7748], ["N", 0.2147, 0.7316, 0.8119], ["O", 0.5489, 0.646, 0.6856], ["O", 0.7515, 0.8729, 0.9569], ["O", 0.8446, 0.1882, 0.686], ["Si", 0.1896, 0.6077, 0.6764], ["O", 0.1956, 0.6535, 0.5522], ["O", 0.9288, 0.5352, 0.923], ["Ga", 0.8304, 0.2009, 0.6269], ["O", 0.5649, 0.6636, 0.9642], ["Ga", 0.4484, 0.2455, 0.7317], ["O", 0.2811, 0.4623, 0.5906], ["O", 0.8757, 0.0361, 0.6196], ["O", 0.9148, 0.4015, 0.7917], ["Ga", 0.0387, 0.4244, 0.7533], ["Ga", 0.0555, 0.7206, 0.5687], ["O", 0.5943, 0.0761, 0.9715], ["O", 0.5976, 0.1678, 0.7246], ["Ga", 0.8074, 0.1146, 0.7932], ["N", 0.516, 0.7217, 0.8282], ["N", 0.2516, 0.4914, 0.5064], ["Si", 0.3647, 0.4852, 0.8976], ["O", 0.4705, 0.9123, 0.7568], ["O", 0.9891, 0.9108, 0.824], ["N", 0.7315, 0.6467, 0.8912], ["O", 0.279, 0.769, 0.4743], ["Ga", 0.5996, 0.001, 0.7296], ["N", 0.3937, 0.8705, 0.975], ["O", 0.3029, 0.5226, 0.6789], ["O", 0.1833, 0.9429, 0.9589], ["O", 0.9112, 0.3648, 0.6305], ["Ga", 0.1044, 0.4007, 0.4987], ["O", 0.4875, 0.9079, 0.4619], ["Ga", 0.2303, 0.6238, 0.7689], ["Ga", 0.1327, 0.8711, 0.8005], ["Ga", 0.6567, 0.6469, 0.8403], ["O", 0.7983, 0.4543, 0.5547], ["O", 0.1651, 0.6736, 0.7188], ["Ga", 0.4844, 0.9791, 0.9416], ["O", 0.4061, 0.8202, 0.607], ["O", 0.589, 0.4195, 0.6454], ["O", 0.7598, 0.7891, 0.822], ["O", 0.229, 0.9981, 0.8139], ["O", 0.9603, 0.7769, 0.9544], ["N", 0.6288, 0.2811, 0.5566], ["Ga", 0.4275, 0.9524, 0.5121], ["Ga", 0.0457, 0.2398, 0.5769], ["O", 0.3906, 0.085, 0.9114], ["O", 0.522, 0.3125, 0.9474], ["O", 0.0502, 0.389, 0.5515], ["N", 0.9832, 0.8189, 0.6761], ["Ga", 0.4672, 0.8395, 0.8617], ["O", 0.8854, 0.8948, 0.8904], ["Ga", 0.456, 0.2372, 0.9013], ["N", 0.6851, 0.0008, 0.7843], ["O", 0.648, 0.7677, 0.7524], ["Ga", 0.9063, 0.786, 0.849], ["O", 0.4319, 0.3277, 0.5149], ["O", 0.5044, 0.5183, 0.8931], ["O", 0.1317, 0.8624, 0.5853], ["Ga", 0.6357, 0.57, 0.6458], ["O", 0.7382, 0.7697, 0.4742], ["O", 0.9342, 0.0161, 0.954], ["Ga", 0.556, 0.0992, 0.8181], ["Ga", 0.939, 0.4588, 0.5851], ["O", 0.0906, 0.8678, 0.7483], ["Ga", 0.7399, 0.2575, 0.8604], ["Ga", 0.8827, 0.8341, 0.5015], ["Ga", 0.1233, 0.9686, 0.5444], ["O", 0.7239, 0.5362, 0.8047], ["N", 0.9344, 0.6281, 0.5941], ["Si", 0.7653, 0.3114, 0.5383], ["N", 0.163, 0.6663, 0.9664], ["O", 0.8569, 0.8505, 0.752], ["O", 0.3587, 0.4997, 0.9485], ["N", 0.0395, 0.3075, 0.7131], ["O", 0.9867, 0.4489, 0.4683], ["Ga", 0.1267, 0.9395, 0.7008], ["O", 0.0763, 0.0685, 0.4635], ["N", 0.138, 0.2622, 0.6239], ["Ga", 0.0392, 0.6471, 0.9256], ["O", 0.5412, 0.6191, 0.4622], ["O", 0.1744, 0.4762, 0.7739], ["O", 0.1281, 0.6332, 0.4397], ["Ga", 0.0898, 0.0694, 0.9412], ["O", 0.4274, 0.2508, 0.5902], ["Ga", 0.8912, 0.5643, 0.7993], ["Ga", 0.6568, 0.7496, 0.9273], ["Ga", 0.5709, 0.7648, 0.4798], ["Si", 0.6666, 0.8919, 0.5552], ["Ga", 0.2617, 0.806, 0.9414], ["Ga", 0.7754, 0.6366, 0.571], ["Ga", 0.5465, 0.496, 0.9455], ["Ga", 0.9812, 0.7536, 0.7311], ["O", 0.2742, 0.0094, 0.728], ["Si", 0.7421, 0.8534, 0.779], ["O", 0.7762, 0.7879, 0.5502], ["O", 0.4728, 0.0984, 0.53], ["O", 0.619, 0.131, 0.4505], ["O", 0.637, 0.9236, 0.6007], ["Ga", 0.1925, 0.1265, 0.4924], ["O", 0.4453, 0.9896, 0.8373], ["Ga", 0.5849, 0.2994, 0.6107]]}, "structure_after_r2scan": {"lattice_angstrom": [[11.336, 0.0, 0.0], [0.0, 11.336, 0.0], [0.0, 0.0, 33.498]], "sites_fractional": [["Ga", 0.9943, 0.9883, 0.4258], ["Ga", 0.2579, 0.2765, 0.4149], ["Ga", 0.0109, 0.5175, 0.4196], ["Ga", 0.2354, 0.7407, 0.4224], ["Ga", 0.5289, 0.0144, 0.4243], ["Ga", 0.7214, 0.2365, 0.4398], ["Ga", 0.4883, 0.5146, 0.4224], ["Ga", 0.7749, 0.7831, 0.4195], ["As", 0.1211, 0.3844, 0.3757], ["As", 0.3765, 0.1233, 0.3838], ["As", 0.1258, 0.8795, 0.3809], ["As", 0.3712, 0.6342, 0.3784], ["As", 0.6277, 0.3788, 0.3888], ["As", 0.8721, 0.1348, 0.3892], ["As", 0.6306, 0.8831, 0.3783], ["As", 0.8711, 0.6288, 0.3807], ["Ga", 0.9945, 0.2455, 0.3397], ["Ga", 0.2512, 0.0021, 0.3389], ["Ga", 0.0016, 0.7518, 0.3387], ["Ga", 0.2537, 0.505, 0.3362], ["Ga", 0.5043, 0.2544, 0.3417], ["Ga", 0.7594, 0.0109, 0.3395], ["Ga", 0.503, 0.7537, 0.3378], ["Ga", 0.7463, 0.4973, 0.3404], ["As", 0.125, 0.125, 0.2961], ["As", 0.375, 0.375, 0.2961], ["As", 0.125, 0.625, 0.2961], ["As", 0.375, 0.875, 0.2961], ["As", 0.625, 0.125, 0.2961], ["As", 0.875, 0.375, 0.2961], ["As", 0.625, 0.625, 0.2961], ["As", 0.875, 0.875, 0.2961], ["Ga", 0.0, 0.0, 0.2538], ["Ga", 0.25, 0.25, 0.2538], ["Ga", 0.0, 0.5, 0.2538], ["Ga", 0.25, 0.75, 0.2538], ["Ga", 0.5, 0.0, 0.2538], ["Ga", 0.75, 0.25, 0.2538], ["Ga", 0.5, 0.5, 0.2538], ["Ga", 0.75, 0.75, 0.2538], ["As", 0.125, 0.375, 0.2115], ["As", 0.375, 0.125, 0.2115], ["As", 0.125, 0.875, 0.2115], ["As", 0.375, 0.625, 0.2115], ["As", 0.625, 0.375, 0.2115], ["As", 0.875, 0.125, 0.2115], ["As", 0.625, 0.875, 0.2115], ["As", 0.875, 0.625, 0.2115], ["Ga", 0.0, 0.25, 0.1692], ["Ga", 0.25, 0.0, 0.1692], ["Ga", 0.0, 0.75, 0.1692], ["Ga", 0.25, 0.5, 0.1692], ["Ga", 0.5, 0.25, 0.1692], ["Ga", 0.75, 0.0, 0.1692], ["Ga", 0.5, 0.75, 0.1692], ["Ga", 0.75, 0.5, 0.1692], ["As", 0.125, 0.125, 0.1269], ["As", 0.375, 0.375, 0.1269], ["As", 0.125, 0.625, 0.1269], ["As", 0.375, 0.875, 0.1269], ["As", 0.625, 0.125, 0.1269], ["As", 0.875, 0.375, 0.1269], ["As", 0.625, 0.625, 0.1269], ["As", 0.875, 0.875, 0.1269], ["Ga", 0.994, 0.002, 0.0847], ["Ga", 0.2497, 0.2554, 0.0814], ["Ga", 0.0055, 0.4979, 0.0831], ["Ga", 0.253, 0.7448, 0.0868], ["Ga", 0.4979, 0.0022, 0.0842], ["Ga", 0.755, 0.2419, 0.0839], ["Ga", 0.5041, 0.4929, 0.0836], ["Ga", 0.7576, 0.7421, 0.0837], ["As", 0.1341, 0.3866, 0.0374], ["As", 0.3773, 0.1275, 0.0378], ["As", 0.1303, 0.8747, 0.0474], ["As", 0.3718, 0.6172, 0.0431], ["As", 0.6309, 0.3646, 0.0398], ["As", 0.8692, 0.1145, 0.0385], ["As", 0.6189, 0.8627, 0.0455], ["As", 0.8826, 0.6172, 0.0377], ["Ga", 0.0004, 0.2544, 0.001], ["Ga", 0.2733, 0.9684, 0.0034], ["Ga", 0.0398, 0.7346, 0.0033], ["Ga", 0.2465, 0.5337, 0.9903], ["Ga", 0.5318, 0.2204, 0.9945], ["Ga", 0.7174, 0.9917, 0.9997], ["Ga", 0.4832, 0.7517, 0.0032], ["Ga", 0.7902, 0.4504, 0.9988], ["Ga", 0.8499, 0.9441, 0.6697], ["Si", 0.8783, 0.8846, 0.9389], ["Ga", 0.2256, 0.8311, 0.6167], ["N", 0.1071, 0.0536, 0.8842], ["O", 0.5524, 0.8646, 0.9071], ["N", 0.8452, 0.2078, 0.5675], ["N", 0.2045, 0.2705, 0.4724], ["Ga", 0.2492, 0.9854, 0.8661], ["Ga", 0.4603, 0.7143, 0.5735], ["N", 0.7578, 0.6306, 0.669], ["O", 0.4485, 0.9803, 0.674], ["O", 0.37, 0.3967, 0.44], ["O", 0.7079, 0.4829, 0.9497], ["Ga", 0.5912, 0.0029, 0.644], ["Si", 0.7857, 0.5084, 0.9076], ["N", 0.7132, 0.3889, 0.7224], ["Ga", 0.663, 0.2622, 0.6908], ["O", 0.9264, 0.941, 0.5324], ["O", 0.113, 0.1803, 0.9727], ["O", 0.8973, 0.142, 0.7592], ["O", 0.7649, 0.391, 0.8797], ["Si", 0.9346, 0.1719, 0.7142], ["O", 0.9814, 0.0445, 0.6934], ["O", 0.3305, 0.1744, 0.6863], ["N", 0.2926, 0.8178, 0.8844], ["O", 0.8338, 0.1179, 0.8481], ["Ga", 0.41, 0.5301, 0.7087], ["O", 0.8932, 0.872, 0.4455], ["O", 0.2691, 0.5718, 0.8753], ["Ga", 0.6522, 0.7512, 0.6949], ["O", 0.3428, 0.3423, 0.8853], ["O", 0.0416, 0.5279, 0.663], ["O", 0.5698, 0.1828, 0.8656], ["O", 0.9421, 0.635, 0.8352], ["N", 0.679, 0.921, 0.6864], ["Ga", 0.83, 0.0403, 0.5614], ["O", 0.7639, 0.2863, 0.491], ["O", 0.4478, 0.3861, 0.7276], ["Ga", 0.1485, 0.6606, 0.4924], ["O", 0.3962, 0.5874, 0.5506], ["O", 0.9928, 0.7235, 0.5117], ["Ga", 0.3257, 0.0003, 0.774], ["O", 0.0881, 0.7199, 0.8842], ["Ga", 0.0328, 0.3528, 0.6592], ["O", 0.4123, 0.1413, 0.7792], ["N", 0.5186, 0.8198, 0.5324], ["Si", 0.317, 0.0317, 0.6824], ["Ga", 0.7313, 0.3772, 0.7769], ["Si", 0.267, 0.5334, 0.552], ["O", 0.3736, 0.6304, 0.7513], ["Si", 0.314, 0.3749, 0.4843], ["O", 0.6909, 0.2424, 0.804], ["O", 0.251, 0.9806, 0.515], ["Ga", 0.9206, 0.6634, 0.6489], ["Si", 0.4717, 0.2235, 0.5416], ["N", 0.9126, 0.5866, 0.7429], ["Ga", 0.2579, 0.2955, 0.6056], ["Ga", 0.7936, 0.5222, 0.7107], ["O", 0.6039, 0.6281, 0.5942], ["Si", 0.213, 0.6996, 0.8607], ["O", 0.2138, 0.9588, 0.6546], ["O", 0.8843, 0.3403, 0.9787], ["Ga", 0.9637, 0.0181, 0.8617], ["N", 0.6361, 0.1698, 0.6398], ["O", 0.6961, 0.9931, 0.5365], ["O", 0.1036, 0.1239, 0.5442], ["O", 0.1588, 0.6991, 0.6377], ["Ga", 0.4665, 0.7439, 0.7752], ["N", 0.2003, 0.7206, 0.8106], ["O", 0.5261, 0.6354, 0.6838], ["O", 0.7442, 0.8653, 0.957], ["O", 0.8183, 0.1828, 0.6843], ["Si", 0.1677, 0.6028, 0.6737], ["O", 0.1659, 0.6385, 0.5514], ["O", 0.921, 0.5287, 0.9212], ["Ga", 0.804, 0.1905, 0.626], ["O", 0.558, 0.6576, 0.9637], ["Ga", 0.4223, 0.2323, 0.7295], ["O", 0.2525, 0.4444, 0.5883], ["O", 0.848, 0.0251, 0.6192], ["O", 0.8961, 0.3935, 0.79], ["Ga", 0.018, 0.4141, 0.7515], ["Ga", 0.0282, 0.7134, 0.5665], ["O", 0.5933, 0.0719, 0.9725], ["O", 0.5718, 0.1584, 0.7224], ["Ga", 0.7849, 0.1039, 0.7935], ["N", 0.4991, 0.7159, 0.8283], ["N", 0.2279, 0.483, 0.5045], ["Si", 0.3585, 0.4797, 0.8972], ["O", 0.4473, 0.9026, 0.7561], ["O", 0.9683, 0.8983, 0.8232], ["N", 0.7254, 0.6415, 0.8897], ["O", 0.2641, 0.7617, 0.4759], ["Ga", 0.5791, 0.9936, 0.7301], ["N", 0.3882, 0.865, 0.975], ["O", 0.2835, 0.5201, 0.6741], ["O", 0.1769, 0.9385, 0.9585], ["O", 0.887, 0.3594, 0.6293], ["Ga", 0.0823, 0.3909, 0.4966], ["O", 0.4737, 0.9014, 0.4609], ["Ga", 0.2103, 0.6148, 0.7669], ["Ga", 0.1087, 0.8544, 0.7989], ["Ga", 0.6372, 0.6358, 0.8409], ["O", 0.7761, 0.4456, 0.5545], ["O", 0.1496, 0.6659, 0.7166], ["Ga", 0.4812, 0.9755, 0.9431], ["O", 0.3741, 0.8141, 0.6027], ["O", 0.5852, 0.4028, 0.6452], ["O", 0.7391, 0.7797, 0.8215], ["O", 0.2069, 0.9819, 0.8098], ["O", 0.9539, 0.7708, 0.9543], ["N", 0.6063, 0.274, 0.5552], ["Ga", 0.4094, 0.9422, 0.5113], ["Ga", 0.0203, 0.2282, 0.5748], ["O", 0.3881, 0.0846, 0.9173], ["O", 0.5188, 0.311, 0.9479], ["O", 0.0239, 0.3774, 0.5487], ["N", 0.9561, 0.8107, 0.6753], ["Ga", 0.4523, 0.8308, 0.8634], ["O", 0.8721, 0.8849, 0.8903], ["Ga", 0.4468, 0.2311, 0.9037], ["N", 0.6591, 0.9922, 0.785], ["O", 0.6247, 0.7585, 0.752], ["Ga", 0.8838, 0.7736, 0.8494], ["O", 0.4074, 0.3251, 0.5154], ["O", 0.498, 0.5153, 0.8924], ["O", 0.1039, 0.857, 0.5786], ["Ga", 0.6153, 0.5588, 0.6448], ["O", 0.7196, 0.7633, 0.4718], ["O", 0.9276, 0.0098, 0.9522], ["Ga", 0.5282, 0.0884, 0.8189], ["Ga", 0.9187, 0.4507, 0.5839], ["O", 0.0651, 0.8551, 0.7467], ["Ga", 0.7241, 0.2492, 0.8598], ["Ga", 0.8597, 0.8218, 0.4989], ["Ga", 0.0911, 0.9581, 0.5339], ["O", 0.7037, 0.5261, 0.8043], ["N", 0.9098, 0.6197, 0.5926], ["Si", 0.7444, 0.3028, 0.538], ["N", 0.1572, 0.6621, 0.9663], ["O", 0.8302, 0.8474, 0.7513], ["O", 0.3528, 0.4959, 0.9479], ["N", 0.015, 0.2978, 0.7113], ["O", 0.9691, 0.4402, 0.4646], ["Ga", 0.0966, 0.9248, 0.698], ["O", 0.0686, 0.0291, 0.472], ["N", 0.1108, 0.2524, 0.622], ["Ga", 0.0321, 0.6396, 0.9264], ["O", 0.5233, 0.6093, 0.4637], ["O", 0.1557, 0.4663, 0.7699], ["O", 0.116, 0.6296, 0.4383], ["Ga", 0.0844, 0.0625, 0.9392], ["O", 0.4049, 0.2385, 0.5886], ["Ga", 0.8695, 0.556, 0.7977], ["Ga", 0.6501, 0.7434, 0.9271], ["Ga", 0.5531, 0.7572, 0.479], ["Si", 0.6419, 0.8769, 0.5565], ["Ga", 0.2557, 0.8015, 0.9417], ["Ga", 0.7496, 0.6231, 0.5698], ["Ga", 0.5402, 0.4907, 0.9453], ["Ga", 0.9493, 0.7475, 0.7306], ["O", 0.2473, 0.9944, 0.7242], ["Si", 0.7169, 0.8451, 0.7792], ["O", 0.75, 0.7745, 0.5491], ["O", 0.4506, 0.0953, 0.5247], ["O", 0.6135, 0.1247, 0.449], ["O", 0.6128, 0.897, 0.603], ["Ga", 0.1843, 0.1208, 0.4932], ["O", 0.4181, 0.9836, 0.8411], ["Ga", 0.5616, 0.2858, 0.6092]]}, "definitions": "The barrier for holes is the channel's valence edge less the insulator's, and that for electrons is the insulator's conduction edge less the channel's. By our own rule, the glass's valence edge passes over one filled level for every 20 anions, which in oxides usually puts it 0.2 to 0.7 eV under the highest, and with nitrogen can put it further. Its conduction edge passes over up to as many empty levels that are spread over fewer than ten atoms.", "run_times": ["r²SCAN and HSE06 on the channel's crystal in our DFT code (8 atoms): 46 s on 16 vCPUs (Intel Xeon).", "melt, quench and vibrations of the glass with PET-MAD, 6 runs (125 atoms): 1,916 to 2,799 s each on 4 vCPUs (AMD EPYC).", "r²SCAN relaxation of the glass in our DFT code, 6 runs (125 atoms): 270 to 774 s each on 16 vCPUs (AMD EPYC, Intel Xeon).", "levels of the glass in our DFT code, once with HSE06 and twice with dielectric-dependent PBE0, 6 runs (125 atoms): 382 to 780 s each on 16 vCPUs (AMD EPYC).", "melt and quench of the insulator on the channel with PET-MAD, 10 runs (258 atoms): 721 to 1,705 s each on 16 vCPUs (AMD EPYC, Intel Xeon).", "r²SCAN relaxation of the stack in our DFT code, 10 runs (258 atoms): 354 to 701 s each on 16 vCPUs (AMD EPYC, Intel Xeon)."]}